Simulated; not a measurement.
{"formula": "Ba5Ag2Au5", "space_group": "C2/m", "property": "relaxed structure and formation energy", "method": {"name": "r²SCAN", "program": "dft", "known_error": "On alloys and other crystals with few anions or none in our tests, it missed measured formation enthalpies by 0.05 eV per atom and volumes by 1.5% on average. Its competing phases and elements may have used any of our builds. Put on one zero, their energies agreed within 0.13 meV per atom in nine of ten, but about one magnetic run in fifty ended in another state."}, "notes": ["A learned potential took the relaxation's first steps, and DFT finished it. No distortion of lower symmetry was looked for, except any that an order of spins or orbitals brings, so the crystal may be unstable against one.", "The values with spin–orbit coupling rest on a further run, with no atom moved. All the others leave it out.", "The hull is built from a list of measured and predicted phases of these elements, in the same method. Most of those were relaxed by a learned potential and then loosely by DFT, which in a few left the potential's cell as it was.", "In our tests the cohesive energies of 22 transition metals missed by 0.4 eV per atom on average, and a compound carries its elements' errors in proportion.", "The states at the Fermi level are averaged over about 0.1 eV.", "A label such as Ba1 counts that element's sites, in the structure's order.", "The formation energy is relative to bcc Ba, fcc Ag and fcc Au.", "Our list of phases has no other structure of this formula, so none was compared."], "structure": {"cell": {"a": 17.037, "b": 4.575, "c": 12.803, "beta": 131.04}, "sites": [["Ba", "2a", 0, 0, 0], ["Ba", "4i", 0.1025, 0, 0.4152], ["Ba", "4i", 0.1952, 0, 0.8191], ["Ag", "4i", 0.354, 0, 0.7385], ["Au", "2d", 0, 0.5, 0.5], ["Au", "4i", 0.2685, 0, 0.3338], ["Au", "4i", 0.435, 0, 0.1389]], "relaxed_in": "r²SCAN", "before_relaxation": {"source": "a calculated one from the Alexandria database", "space_group": "C2/m", "cell": {"a": 17.195, "b": 4.657, "c": 12.838, "beta": 130.91}, "sites": [["Ba", "2a", 0, 0, 0], ["Ba", "4i", 0.1038, 0, 0.4166], ["Ba", "4i", 0.1966, 0, 0.8203], ["Ag", "4i", 0.3547, 0, 0.739], ["Au", "2d", 0, 0.5, 0.5], ["Au", "4i", 0.267, 0, 0.3326], ["Au", "4i", 0.4341, 0, 0.1401]]}}, "values": {"formation_energy_eV_per_atom": -0.645, "energy_above_hull_meV_per_atom": 40, "cohesive_energy_eV_per_atom": 3.4, "band_gap_eV": 0.0, "states_at_fermi_level_per_eV_per_atom": 0.47, "unenhanced_sommerfeld_coefficient_mJ_per_K2_per_mol_of_atoms": 1.11, "density_g_per_cm3": 8.33, "volume_Å3_per_atom": 31.36, "magnetic_order": "none", "formation_energy_with_spin_orbit_eV_per_atom": -0.636, "band_gap_with_spin_orbit_eV": 0.0, "states_at_fermi_level_with_spin_orbit_per_eV_per_atom": 0.48, "dimensions_of_bonding": 3, "is_polar": false, "nearest_neighbours_Å": {"Ag–Au": 2.81, "Au–Au": 3.01, "Ba–Au": 3.32, "Ba–Ag": 3.4}, "neighbours": {"Ba1": "4 Ag at 3.42 Å and 6 Au (4 at 3.49 and 2 at 3.68 Å)", "Ba2": "7 Au at 3.33 to 3.60 Å, 3 Ag (2 at 3.40 and 1 at 3.49 Å) and 1 Ba at 3.84 Å", "Ba3": "7 Au (5 at 3.32 to 3.47 and 2 at 3.89 Å), 1 Ag at 3.47 Å and 1 Ba at 3.84 Å", "Ag": "3 Au (2 at 2.81 and 1 at 2.82 Å) and 6 Ba at 3.40 to 3.49 Å", "Au1": "2 Au at 3.01 Å (180° apart) and 8 Ba (4 at 3.46 and 4 at 3.89 Å)", "Au2": "2 Ag at 2.81 Å, 1 Au at 3.01 Å and 6 Ba at 3.32 to 3.68 Å", "Au3": "1 Ag at 2.82 Å and 7 Ba at 3.39 to 3.55 Å"}, "lowest_mixture_of_other_formulas": [{"formula": "BaAu", "space_group": "Pnma", "share_of_atoms": 0.5, "formation_energy_eV_per_atom": -0.789, "structure_is_from": "the Materials Project"}, {"formula": "BaAgAu", "space_group": "P-6m2", "share_of_atoms": 0.5, "formation_energy_eV_per_atom": -0.58, "structure_is_from": "OQMD"}], "energy_above_that_mixture_meV_per_atom": 40}, "notes_on_the_results": {"notes": ["No lower state came from starting with parallel or opposed spins."]}, "run_times": {"relaxation_and_ground_state": ["The learned potential PET-MAD, first guess at the structure, which DFT may not use (12 atoms): 12 s on 4 vCPUs (AMD EPYC).", "r²SCAN single point, 3 runs (12 atoms): from 18 s (80 k-points, light settings) to 36 s (30 k-points, spin-polarised) on 4 vCPUs (Intel Xeon), summing to 77 s.", "r²SCAN single point, 9 runs: from 11 s (12 atoms, 80 k-points, spin-polarised, light settings) to 54 s (24 atoms, 48 k-points, spin-polarised, light settings) on 16 vCPUs (Intel Xeon), summing to 3.3 min.", "r²SCAN relaxation (12 atoms, 120 k-points, 5 steps): 24 s on 16 vCPUs (Intel Xeon).", "r²SCAN single point with band energies (12 atoms, 135 k-points, bands at 168 k-points): 41 s on 16 vCPUs (Intel Xeon).", "r²SCAN single point with density of states (12 atoms, 60 k-points, 480-point k-mesh for the density of states): 16 s on 16 vCPUs (Intel Xeon).", "r²SCAN+SOC single point with density of states (12 atoms, 60 k-points, 480-point k-mesh for the density of states): 65 s on 16 vCPUs (Intel Xeon).", "Together these used 98 vCPU-minutes."]}}